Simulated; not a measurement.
{"formula": "Li3US4", "space_group": "I4/mmm", "property": "Bader charges", "method": {"name": "r²SCAN, with Bader's analysis of the density", "program": "our DFT code", "known_error": "In our tests on over 100 crystals, our DFT code's and VASP's mean charges of an element differed by 0.01 e in the median, and by about 0.3 e at most, in perchlorates, where our DFT code's match a calculation with all the electrons."}, "notes": ["Sites are numbered by element in the order of the structure's list, and are given only where an element's atoms differ by 0.05 e or more.", "A Bader charge is not an oxidation state: in a salt it's usually smaller, and in an alloy it also counts how the atoms share the space.", "Our own script averages the atoms' charges, and gives any maximum of the density on a bond between two like atoms of a non-metal or metalloid to those atoms.", "The values leave out spin–orbit coupling.", "The remaining notes are on the crystal's structure and ground state.", "A partly filled 5f shell has several states in r²SCAN, and a calculation can end in one that is up to 0.1 eV per atom above the lowest, with another gap and another ranking of the magnetic orders.", "The ground state's moments on uranium are the spins alone, without the orbital moments that spin–orbit coupling brings. The real moments on uranium, and their order, may be quite different, or they may vanish.", "r²SCAN puts the filled 5f levels of uranium too high and the empty ones too low, so the real gap may be much wider than r²SCAN's.", "With spin–orbit coupling a gap in r²SCAN is usually too narrow, so it needn't be nearer the real one than the gap without.", "r²SCAN can choose the wrong magnetic order, or give one to a crystal that really has none."], "caution": "The crystal's structure or ground state is in some doubt; see the notes after the results.", "structure": {"cell": {"a": 5.353, "c": 10.463}, "sites": [["Li", "2a", 0, 0, 0], ["Li", "4d", 0, 0.5, 0.25], ["U", "2b", 0, 0, 0.5], ["S", "4c", 0, 0.5, 0], ["S", "4e", 0, 0, 0.2611]], "relaxed_in": "r²SCAN", "starting_structure": "a calculated one from the Alexandria database"}, "values": {"mean_charges_e": {"Li": 0.9, "U": 2.17, "S": -1.22}, "charges_of_unlike_sites_e": {"S1": -1.25, "S2": -1.19}, "mean_basin_volumes_Å3": {"Li": 3.7, "U": 18.1, "S": 30.1}}, "ground_state": {"method": "r²SCAN", "program": "our DFT code", "energy_above_hull_meV_per_atom": 12, "magnetic_order": "antiferromagnetic"}, "notes_on_the_results": {"notes": ["The remaining notes are on the crystal's structure and ground state.", "The crystal lies 12 meV per atom above another structure of this formula, one built by analogy with a form of K₃US₄, in space group P2/c."]}, "run_times": {"this_property": ["Our DFT code, r²SCAN single point with Bader charges (16 atoms, 128 k-points, spin-polarised): 15 s on 16 vCPUs (AMD EPYC)."]}}